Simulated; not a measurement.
{"material": "amorphous Tm₀.₉Y₀.₁O₁.₅ on GaN", "family": "amorphous insulators on GaN and silicon carbide", "design": {"channel": "GaN", "host": "Tm", "guest": "Y", "share": 0.1, "nitrogen": 0}, "what": "one periodic stack of amorphous Tm₀.₉Y₀.₁O₁.₅ and GaN(0001), with two interfaces", "formula": "Ga120Tm36Y4H18N120O69", "method": "Quenched from the melt with the learned potential PET-MAD, and partly relaxed in r²SCAN (our DFT code) with the channel's inner planes held. The barriers use this stack's line-up, HSE06 edges for the channel, and dielectric-dependent PBE0 edges for the vibrating glass. The channel is two mirrored halves, whose backs are capped with hydrogen and face each other across a gap.", "check_against_measurements": {"summary": "Barriers for holes were compared with 18 photoemission values from three groups, mostly of simple oxides on GaN. A change of insulator within one group's values was 0.63 eV off, against 1.03 eV for predicting no change, but among the metal oxides alone it was hardly better than predicting no change. Barriers for electrons failed the same check (1.6 eV off, no better than no change), and oxynitrides, the interface's own dipole and the other properties are unchecked.", "properties": {"barrier for holes": {"bar": "missed, with an error in a change of 0.63 eV, where 0.5 was allowed and predicting no change gives 1.03", "least_change_taken_as_resolved": "0.65 eV"}}, "failed": {"barrier for electrons": "an error in a change of 1.63 eV, against a bar of 0.50 and 1.60 for predicting no change"}}, "known_limit": "Against 12 measured cases on GaN and SiC, ten of this method's conduction edges were within about 0.8 eV, as often high as low. MgO's was about 3 eV too low, and that of an oxide of Al and Ti 1.5 eV too high. So a change in the barrier for electrons between insulators was no better than predicting none. Where our DFT code holds a lanthanide's 4f shell in the core, it uses pslibrary's PAW files with an added f projector. That projector was set by agreement with VASP, so a repeat in VASP isn't wholly independent.", "caveats": ["The learned potential treated Tm as Lu. DFT has Tm with its 4f shell in the core, so the edges leave out any 4f levels.", "By our own rule, a cell is partly crystallised if its cations' strongest Bragg peak is over half a perfect crystal's. Glassy ones have 0.15 to 0.4 of it, and some lie between.", "The hybrid's gaps of these glasses can miss those of real films by about 2 eV either way. Silica's is 9.9 eV against a measured 8.9 (Afanas'ev and Stesmans, 2000), and MgO's barriers on GaN are 2.3 eV for holes and 0.1 for electrons, against a measured 1.2 and 2.8 (Supardan and colleagues, 2019)."], "quench_ps": 13.8, "partly_crystallised": false, "strongest_bragg_peak_of_the_cations": 0.3, "barriers_ev": {"electrons": 1.502, "holes": 1.158}, "r2scan_gap_at_one_k_point_ev": 2.202, "largest_force_left_ev_angstrom": 0.079, "structure_from_learned_potential": {"lattice_angstrom": [[9.567, 5.524, 0.0], [-9.567, 5.524, 0.0], [0.0, 0.0, 45.227]], "sites_fractional": [["Ga", 0.9959, 0.4998, 0.6196], ["Ga", 0.1638, 0.8342, 0.6195], ["Ga", 0.9981, 0.0011, 0.6209], ["Ga", 0.1625, 0.3341, 0.6197], ["Ga", 0.328, 0.6671, 0.6191], ["Ga", 0.332, 0.1675, 0.6208], ["Ga", 0.4908, 0.4965, 0.6178], ["Ga", 0.6633, 0.8336, 0.6191], ["Ga", 0.4962, 0.0013, 0.6198], ["Ga", 0.6632, 0.3385, 0.6213], ["Ga", 0.8277, 0.668, 0.6202], ["Ga", 0.8291, 0.166, 0.6215], ["N", 0.1618, 0.6667, 0.6056], ["N", 0.3303, 0.0004, 0.6059], ["N", 0.1649, 0.168, 0.6066], ["N", 0.326, 0.4999, 0.6049], ["N", 0.4964, 0.8349, 0.6058], ["N", 0.4962, 0.3316, 0.6055], ["N", 0.6612, 0.6653, 0.6059], ["N", 0.8317, 0.0018, 0.6063], ["N", 0.6642, 0.1695, 0.6073], ["N", 0.83, 0.502, 0.6062], ["N", 0.9957, 0.8339, 0.6064], ["N", 0.9947, 0.332, 0.6065], ["Ga", 0.166, 0.6666, 0.5626], ["Ga", 0.3331, 0.0003, 0.5628], ["Ga", 0.1667, 0.1668, 0.5632], ["Ga", 0.3321, 0.4998, 0.5623], ["Ga", 0.4996, 0.8337, 0.5627], ["Ga", 0.4997, 0.3324, 0.5627], ["Ga", 0.6664, 0.6666, 0.5627], ["Ga", 0.8337, 0.0008, 0.5631], ["Ga", 0.6668, 0.1674, 0.5635], ["Ga", 0.8327, 0.5001, 0.563], ["Ga", 0.9994, 0.8335, 0.5631], ["Ga", 0.9992, 0.3329, 0.563], ["N", 0.0, 0.5, 0.5488], ["N", 0.1667, 0.8333, 0.5488], ["N", 0.0, 0.0, 0.5488], ["N", 0.1667, 0.3333, 0.5488], ["N", 0.3333, 0.6667, 0.5488], ["N", 0.3333, 0.1667, 0.5488], ["N", 0.5, 0.5, 0.5488], ["N", 0.6667, 0.8333, 0.5488], ["N", 0.5, 0.0, 0.5488], ["N", 0.6667, 0.3333, 0.5488], ["N", 0.8333, 0.6667, 0.5488], ["N", 0.8333, 0.1667, 0.5488], ["Ga", 0.0, 0.5, 0.5055], ["Ga", 0.1667, 0.8333, 0.5055], ["Ga", 0.0, 0.0, 0.5055], ["Ga", 0.1667, 0.3333, 0.5055], ["Ga", 0.3333, 0.6667, 0.5055], ["Ga", 0.3333, 0.1667, 0.5055], ["Ga", 0.5, 0.5, 0.5055], ["Ga", 0.6667, 0.8333, 0.5055], ["Ga", 0.5, 0.0, 0.5055], ["Ga", 0.6667, 0.3333, 0.5055], ["Ga", 0.8333, 0.6667, 0.5055], ["Ga", 0.8333, 0.1667, 0.5055], ["N", 0.1667, 0.6667, 0.4914], ["N", 0.3333, 1.0, 0.4914], ["N", 0.1667, 0.1667, 0.4914], ["N", 0.3333, 0.5, 0.4914], ["N", 0.5, 0.8333, 0.4914], ["N", 0.5, 0.3333, 0.4914], ["N", 0.6667, 0.6667, 0.4914], ["N", 0.8333, 1.0, 0.4914], ["N", 0.6667, 0.1667, 0.4914], ["N", 0.8333, 0.5, 0.4914], ["N", 0.0, 0.8333, 0.4914], ["N", 1.0, 0.3333, 0.4914], ["Ga", 0.1667, 0.6667, 0.4481], ["Ga", 0.3333, 1.0, 0.4481], ["Ga", 0.1667, 0.1667, 0.4481], ["Ga", 0.3333, 0.5, 0.4481], ["Ga", 0.5, 0.8333, 0.4481], ["Ga", 0.5, 0.3333, 0.4481], ["Ga", 0.6667, 0.6667, 0.4481], ["Ga", 0.8333, 1.0, 0.4481], ["Ga", 0.6667, 0.1667, 0.4481], ["Ga", 0.8333, 0.5, 0.4481], ["Ga", 0.0, 0.8333, 0.4481], ["Ga", 1.0, 0.3333, 0.4481], ["N", 0.0, 0.5, 0.4339], ["N", 0.1667, 0.8333, 0.4339], ["N", 0.0, 0.0, 0.4339], ["N", 0.1667, 0.3333, 0.4339], ["N", 0.3333, 0.6667, 0.4339], ["N", 0.3333, 0.1667, 0.4339], ["N", 0.5, 0.5, 0.4339], ["N", 0.6667, 0.8333, 0.4339], ["N", 0.5, 0.0, 0.4339], ["N", 0.6667, 0.3333, 0.4339], ["N", 0.8333, 0.6667, 0.4339], ["N", 0.8333, 0.1667, 0.4339], ["Ga", 0.0, 0.5, 0.3907], ["Ga", 0.1667, 0.8333, 0.3907], ["Ga", 0.0, 0.0, 0.3907], ["Ga", 0.1667, 0.3333, 0.3907], ["Ga", 0.3333, 0.6667, 0.3907], ["Ga", 0.3333, 0.1667, 0.3907], ["Ga", 0.5, 0.5, 0.3907], ["Ga", 0.6667, 0.8333, 0.3907], ["Ga", 0.5, 0.0, 0.3907], ["Ga", 0.6667, 0.3333, 0.3907], ["Ga", 0.8333, 0.6667, 0.3907], ["Ga", 0.8333, 0.1667, 0.3907], ["N", 0.1667, 0.6667, 0.3765], ["N", 0.3333, 1.0, 0.3765], ["N", 0.1667, 0.1667, 0.3765], ["N", 0.3333, 0.5, 0.3765], ["N", 0.5, 0.8333, 0.3765], ["N", 0.5, 0.3333, 0.3765], ["N", 0.6667, 0.6667, 0.3765], ["N", 0.8333, 1.0, 0.3765], ["N", 0.6667, 0.1667, 0.3765], ["N", 0.8333, 0.5, 0.3765], ["N", 0.0, 0.8333, 0.3765], ["N", 1.0, 0.3333, 0.3765], ["H", 0.3333, 1.0, 0.354], ["H", 0.1667, 0.1667, 0.354], ["H", 0.3333, 0.5, 0.354], ["H", 0.5, 0.8333, 0.354], ["H", 0.6667, 0.6667, 0.354], ["H", 0.6667, 0.1667, 0.354], ["H", 0.8333, 0.5, 0.354], ["H", 0.0, 0.8333, 0.354], ["H", 1.0, 0.3333, 0.354], ["Ga", 0.0047, 0.5072, 0.9989], ["Ga", 0.1721, 0.836, 0.0015], ["Ga", 0.9986, 0.9982, 0.0073], ["Ga", 0.1688, 0.336, 0.0075], ["Ga", 0.3376, 0.6748, 0.9998], ["Ga", 0.3384, 0.1617, 0.9977], ["Ga", 0.499, 0.4975, 0.9984], ["Ga", 0.6646, 0.8312, 0.9999], ["Ga", 0.5099, 0.0031, 0.0006], ["Ga", 0.6648, 0.3336, 0.999], ["Ga", 0.8303, 0.6665, 0.9979], ["Ga", 0.835, 0.1707, 0.999], ["N", 0.168, 0.6675, 0.015], ["N", 0.3397, 0.0007, 0.0149], ["N", 0.1692, 0.1665, 0.0131], ["N", 0.3352, 0.503, 0.0139], ["N", 0.5042, 0.8352, 0.0156], ["N", 0.4978, 0.332, 0.0138], ["N", 0.665, 0.6643, 0.0138], ["N", 0.8339, 0.0028, 0.0141], ["N", 0.6726, 0.1725, 0.0148], ["N", 0.8344, 0.5022, 0.0131], ["N", 0.9995, 0.8321, 0.0144], ["N", 0.0021, 0.3372, 0.0139], ["Ga", 0.1669, 0.6663, 0.0575], ["Ga", 0.3349, 0.0003, 0.0574], ["Ga", 0.1691, 0.1666, 0.0586], ["Ga", 0.3365, 0.5032, 0.0579], ["Ga", 0.5005, 0.8339, 0.0578], ["Ga", 0.5004, 0.3334, 0.0567], ["Ga", 0.6667, 0.6661, 0.0568], ["Ga", 0.831, 0.0002, 0.058], ["Ga", 0.6668, 0.1678, 0.0574], ["Ga", 0.833, 0.5, 0.0565], ["Ga", 0.9994, 0.8305, 0.0581], ["Ga", 0.9981, 0.3341, 0.0579], ["N", 0.0, 0.5, 0.0716], ["N", 0.1667, 0.8333, 0.0716], ["N", 0.0, 0.0, 0.0716], ["N", 0.1667, 0.3333, 0.0716], ["N", 0.3333, 0.6667, 0.0716], ["N", 0.3333, 0.1667, 0.0716], ["N", 0.5, 0.5, 0.0716], ["N", 0.6667, 0.8333, 0.0716], ["N", 0.5, 0.0, 0.0716], ["N", 0.6667, 0.3333, 0.0716], ["N", 0.8333, 0.6667, 0.0716], ["N", 0.8333, 0.1667, 0.0716], ["Ga", 0.0, 0.5, 0.1148], ["Ga", 0.1667, 0.8333, 0.1148], ["Ga", 0.0, 0.0, 0.1148], ["Ga", 0.1667, 0.3333, 0.1148], ["Ga", 0.3333, 0.6667, 0.1148], ["Ga", 0.3333, 0.1667, 0.1148], ["Ga", 0.5, 0.5, 0.1148], ["Ga", 0.6667, 0.8333, 0.1148], ["Ga", 0.5, 0.0, 0.1148], ["Ga", 0.6667, 0.3333, 0.1148], ["Ga", 0.8333, 0.6667, 0.1148], ["Ga", 0.8333, 0.1667, 0.1148], ["N", 0.1667, 0.6667, 0.129], ["N", 0.3333, 1.0, 0.129], ["N", 0.1667, 0.1667, 0.129], ["N", 0.3333, 0.5, 0.129], ["N", 0.5, 0.8333, 0.129], ["N", 0.5, 0.3333, 0.129], ["N", 0.6667, 0.6667, 0.129], ["N", 0.8333, 1.0, 0.129], ["N", 0.6667, 0.1667, 0.129], ["N", 0.8333, 0.5, 0.129], ["N", 0.0, 0.8333, 0.129], ["N", 1.0, 0.3333, 0.129], ["Ga", 0.1667, 0.6667, 0.1723], ["Ga", 0.3333, 1.0, 0.1723], ["Ga", 0.1667, 0.1667, 0.1723], ["Ga", 0.3333, 0.5, 0.1723], ["Ga", 0.5, 0.8333, 0.1723], ["Ga", 0.5, 0.3333, 0.1723], ["Ga", 0.6667, 0.6667, 0.1723], ["Ga", 0.8333, 1.0, 0.1723], ["Ga", 0.6667, 0.1667, 0.1723], ["Ga", 0.8333, 0.5, 0.1723], ["Ga", 0.0, 0.8333, 0.1723], ["Ga", 1.0, 0.3333, 0.1723], ["N", 0.0, 0.5, 0.1864], ["N", 0.1667, 0.8333, 0.1864], ["N", 0.0, 0.0, 0.1864], ["N", 0.1667, 0.3333, 0.1864], ["N", 0.3333, 0.6667, 0.1864], ["N", 0.3333, 0.1667, 0.1864], ["N", 0.5, 0.5, 0.1864], ["N", 0.6667, 0.8333, 0.1864], ["N", 0.5, 0.0, 0.1864], ["N", 0.6667, 0.3333, 0.1864], ["N", 0.8333, 0.6667, 0.1864], ["N", 0.8333, 0.1667, 0.1864], ["Ga", 0.0, 0.5, 0.2297], ["Ga", 0.1667, 0.8333, 0.2297], ["Ga", 0.0, 0.0, 0.2297], ["Ga", 0.1667, 0.3333, 0.2297], ["Ga", 0.3333, 0.6667, 0.2297], ["Ga", 0.3333, 0.1667, 0.2297], ["Ga", 0.5, 0.5, 0.2297], ["Ga", 0.6667, 0.8333, 0.2297], ["Ga", 0.5, 0.0, 0.2297], ["Ga", 0.6667, 0.3333, 0.2297], ["Ga", 0.8333, 0.6667, 0.2297], ["Ga", 0.8333, 0.1667, 0.2297], ["N", 0.1667, 0.6667, 0.2439], ["N", 0.3333, 1.0, 0.2439], ["N", 0.1667, 0.1667, 0.2439], ["N", 0.3333, 0.5, 0.2439], ["N", 0.5, 0.8333, 0.2439], ["N", 0.5, 0.3333, 0.2439], ["N", 0.6667, 0.6667, 0.2439], ["N", 0.8333, 1.0, 0.2439], ["N", 0.6667, 0.1667, 0.2439], ["N", 0.8333, 0.5, 0.2439], ["N", 0.0, 0.8333, 0.2439], ["N", 1.0, 0.3333, 0.2439], ["H", 0.3333, 1.0, 0.2664], ["H", 0.1667, 0.1667, 0.2664], ["H", 0.3333, 0.5, 0.2664], ["H", 0.5, 0.8333, 0.2664], ["H", 0.6667, 0.6667, 0.2664], ["H", 0.6667, 0.1667, 0.2664], ["H", 0.8333, 0.5, 0.2664], ["H", 0.0, 0.8333, 0.2664], ["H", 1.0, 0.3333, 0.2664], ["O", 0.8319, 0.6803, 0.9573], ["Tm", 0.6513, 0.1899, 0.6872], ["O", 0.0915, 0.8814, 0.8952], ["O", 0.5962, 0.9792, 0.8419], ["O", 0.4828, 0.1229, 0.7187], ["O", 0.5225, 0.663, 0.7079], ["O", 0.0065, 0.5142, 0.9579], ["Tm", 0.7536, 0.0152, 0.8127], ["Tm", 0.0981, 0.191, 0.814], ["O", 0.9914, 0.5001, 0.6607], ["Tm", 0.3497, 0.4525, 0.8677], ["Tm", 0.3306, 0.5099, 0.6862], ["Tm", 0.6193, 0.7673, 0.7486], ["O", 0.3386, 0.1411, 0.9584], ["O", 0.7808, 0.8643, 0.8358], ["O", 0.0487, 0.8899, 0.7876], ["O", 0.8318, 0.5293, 0.7937], ["O", 0.7294, 0.3177, 0.8453], ["O", 0.622, 0.4175, 0.726], ["O", 0.8228, 0.6674, 0.662], ["O", 0.8986, 0.7001, 0.853], ["Tm", 0.171, 0.6606, 0.7438], ["O", 0.9269, 0.2198, 0.8325], ["Tm", 0.4071, 0.244, 0.744], ["O", 0.4849, 0.4884, 0.958], ["O", 0.0606, 0.5252, 0.8409], ["O", 0.6643, 0.8431, 0.6595], ["Tm", 0.9238, 0.8933, 0.8711], ["Tm", 0.4946, 0.8295, 0.6841], ["O", 0.1012, 0.0585, 0.8471], ["Tm", 0.9935, 0.3458, 0.6887], ["O", 0.7494, 0.2547, 0.777], ["Y", 0.6308, 0.5238, 0.6858], ["O", 0.8481, 0.1852, 0.9588], ["O", 0.2427, 0.8082, 0.8369], ["O", 0.9911, 0.1674, 0.7158], ["O", 0.3464, 0.6984, 0.9607], ["Tm", 0.5768, 0.8099, 0.8695], ["Tm", 0.9103, 0.3941, 0.8079], ["Tm", 0.2572, 0.9567, 0.8063], ["Tm", 0.7369, 0.4964, 0.8675], ["O", 0.3203, 0.1501, 0.6614], ["O", 0.4918, 0.0046, 0.6617], ["O", 0.093, 0.4912, 0.7784], ["O", 0.1924, 0.0406, 0.7193], ["O", 0.6473, 0.4939, 0.9071], ["O", 0.5449, 0.0095, 0.9609], ["Y", 0.2266, 0.4028, 0.7562], ["Tm", 0.5581, 0.2796, 0.8112], ["O", 0.2588, 0.3976, 0.8213], ["O", 0.4454, 0.1227, 0.9039], ["Tm", 0.8279, 0.3469, 0.936], ["O", 0.6582, 0.3325, 0.9583], ["O", 0.3317, 0.6683, 0.6596], ["O", 0.8242, 0.3048, 0.7184], ["Tm", 0.2745, 0.5861, 0.9227], ["Y", 0.3638, 0.9373, 0.9338], ["Tm", 0.4933, 0.5431, 0.8051], ["Tm", 0.2705, 0.0936, 0.8769], ["O", 0.1601, 0.8292, 0.6605], ["O", 0.0007, 0.0119, 0.6617], ["O", 0.4271, 0.1051, 0.779], ["O", 0.6802, 0.8364, 0.9601], ["Tm", 0.2623, 0.6431, 0.8125], ["O", 0.4608, 0.6247, 0.9003], ["O", 0.335, 0.8268, 0.7167], ["Tm", 0.031, 0.0081, 0.7513], ["O", 0.33, 0.2872, 0.8942], ["O", 0.4622, 0.4744, 0.6577], ["O", 0.5608, 0.4578, 0.8406], ["O", 0.8249, 0.1687, 0.6633], ["O", 0.659, 0.355, 0.662], ["Tm", 0.7013, 0.0009, 0.9325], ["O", 0.1685, 0.4943, 0.7176], ["O", 0.8265, 0.8836, 0.7296], ["O", 0.6331, 0.9491, 0.7714], ["Tm", 0.1722, 0.1746, 0.6864], ["O", 0.4066, 0.1223, 0.8404], ["Tm", 0.9626, 0.3484, 0.8724], ["O", 0.9762, 0.6259, 0.7271], ["Tm", 0.7954, 0.4453, 0.7483], ["O", 0.5313, 0.9291, 0.9012], ["O", 0.3888, 0.609, 0.772], ["O", 0.4323, 0.655, 0.8389], ["Tm", 0.8088, 0.1336, 0.7467], ["O", 0.4898, 0.3784, 0.7811], ["Tm", 0.0947, 0.701, 0.8686], ["Tm", 0.8282, 0.9796, 0.6875], ["O", 0.9291, 0.0995, 0.78], ["O", 0.6534, 0.9989, 0.7132], ["Tm", 0.588, 0.1151, 0.8723], ["O", 0.7562, 0.8583, 0.9005], ["O", 0.9195, 0.5074, 0.8969], ["O", 0.1702, 0.8426, 0.9617], ["O", 0.3182, 0.3475, 0.717], ["Tm", 0.3106, 0.9865, 0.6886], ["Tm", 0.8603, 0.7291, 0.8061], ["Tm", 0.4736, 0.3122, 0.931], ["O", 0.1606, 0.4209, 0.8904], ["Tm", 0.9923, 0.667, 0.6811], ["O", 0.6819, 0.6939, 0.7838], ["Tm", 0.4663, 0.9713, 0.752], ["Tm", 0.6457, 0.6622, 0.932], ["O", 0.7815, 0.1995, 0.8998], ["Y", 0.0136, 0.7001, 0.9337], ["O", 0.2153, 0.7271, 0.9079], ["O", 0.2876, 0.8099, 0.7784], ["O", 0.2017, 0.1991, 0.7716], ["O", 0.1553, 0.3371, 0.6616]]}, "structure_after_r2scan": {"lattice_angstrom": [[9.567, 5.524, 0.0], [-9.567, 5.524, 0.0], [0.0, 0.0, 45.227]], "sites_fractional": [["Ga", 0.9959, 0.5, 0.6198], ["Ga", 0.1625, 0.8328, 0.6196], ["Ga", 0.9988, 0.0021, 0.6207], ["Ga", 0.1627, 0.3348, 0.6201], ["Ga", 0.3293, 0.6679, 0.619], ["Ga", 0.3331, 0.167, 0.6209], ["Ga", 0.4899, 0.4958, 0.6176], ["Ga", 0.6641, 0.8347, 0.6189], ["Ga", 0.4971, 0.0026, 0.6204], ["Ga", 0.6641, 0.3383, 0.6203], ["Ga", 0.8273, 0.6681, 0.6201], ["Ga", 0.8281, 0.166, 0.6223], ["N", 0.162, 0.6663, 0.6057], ["N", 0.3299, 0.9991, 0.6061], ["N", 0.1664, 0.1692, 0.6067], ["N", 0.3257, 0.5001, 0.6048], ["N", 0.4973, 0.8364, 0.6058], ["N", 0.4961, 0.3314, 0.6052], ["N", 0.6607, 0.6653, 0.6059], ["N", 0.8326, 0.0033, 0.6063], ["N", 0.6646, 0.1693, 0.607], ["N", 0.8313, 0.5034, 0.6059], ["N", 0.9955, 0.8342, 0.6064], ["N", 0.9944, 0.3318, 0.6068], ["Ga", 0.166, 0.6666, 0.5628], ["Ga", 0.3332, 0.0001, 0.5631], ["Ga", 0.167, 0.1672, 0.5634], ["Ga", 0.3318, 0.4998, 0.5624], ["Ga", 0.4996, 0.8341, 0.5629], ["Ga", 0.4994, 0.3323, 0.5627], ["Ga", 0.6663, 0.6666, 0.5628], ["Ga", 0.8338, 0.0013, 0.5633], ["Ga", 0.6668, 0.1671, 0.5636], ["Ga", 0.8331, 0.5005, 0.563], ["Ga", 0.9993, 0.8336, 0.5632], ["Ga", 0.999, 0.3327, 0.5634], ["N", 0.0, 0.5, 0.5488], ["N", 0.1667, 0.8333, 0.5488], ["N", 0.0, 0.0, 0.5488], ["N", 0.1667, 0.3333, 0.5488], ["N", 0.3333, 0.6667, 0.5488], ["N", 0.3333, 0.1667, 0.5488], ["N", 0.5, 0.5, 0.5488], ["N", 0.6667, 0.8333, 0.5488], ["N", 0.5, 0.0, 0.5488], ["N", 0.6667, 0.3333, 0.5488], ["N", 0.8333, 0.6667, 0.5488], ["N", 0.8333, 0.1667, 0.5488], ["Ga", 0.0, 0.5, 0.5055], ["Ga", 0.1667, 0.8333, 0.5055], ["Ga", 0.0, 0.0, 0.5055], ["Ga", 0.1667, 0.3333, 0.5055], ["Ga", 0.3333, 0.6667, 0.5055], ["Ga", 0.3333, 0.1667, 0.5055], ["Ga", 0.5, 0.5, 0.5055], ["Ga", 0.6667, 0.8333, 0.5055], ["Ga", 0.5, 0.0, 0.5055], ["Ga", 0.6667, 0.3333, 0.5055], ["Ga", 0.8333, 0.6667, 0.5055], ["Ga", 0.8333, 0.1667, 0.5055], ["N", 0.1667, 0.6667, 0.4914], ["N", 0.3333, 1.0, 0.4914], ["N", 0.1667, 0.1667, 0.4914], ["N", 0.3333, 0.5, 0.4914], ["N", 0.5, 0.8333, 0.4914], ["N", 0.5, 0.3333, 0.4914], ["N", 0.6667, 0.6667, 0.4914], ["N", 0.8333, 1.0, 0.4914], ["N", 0.6667, 0.1667, 0.4914], ["N", 0.8333, 0.5, 0.4914], ["N", 0.0, 0.8333, 0.4914], ["N", 1.0, 0.3333, 0.4914], ["Ga", 0.1667, 0.6667, 0.4481], ["Ga", 0.3333, 1.0, 0.4481], ["Ga", 0.1667, 0.1667, 0.4481], ["Ga", 0.3333, 0.5, 0.4481], ["Ga", 0.5, 0.8333, 0.4481], ["Ga", 0.5, 0.3333, 0.4481], ["Ga", 0.6667, 0.6667, 0.4481], ["Ga", 0.8333, 1.0, 0.4481], ["Ga", 0.6667, 0.1667, 0.4481], ["Ga", 0.8333, 0.5, 0.4481], ["Ga", 0.0, 0.8333, 0.4481], ["Ga", 1.0, 0.3333, 0.4481], ["N", 0.0, 0.5, 0.4339], ["N", 0.1667, 0.8333, 0.4339], ["N", 0.0, 0.0, 0.4339], ["N", 0.1667, 0.3333, 0.4339], ["N", 0.3333, 0.6667, 0.4339], ["N", 0.3333, 0.1667, 0.4339], ["N", 0.5, 0.5, 0.4339], ["N", 0.6667, 0.8333, 0.4339], ["N", 0.5, 0.0, 0.4339], ["N", 0.6667, 0.3333, 0.4339], ["N", 0.8333, 0.6667, 0.4339], ["N", 0.8333, 0.1667, 0.4339], ["Ga", 0.0, 0.5, 0.3907], ["Ga", 0.1667, 0.8333, 0.3907], ["Ga", 0.0, 0.0, 0.3907], ["Ga", 0.1667, 0.3333, 0.3907], ["Ga", 0.3333, 0.6667, 0.3907], ["Ga", 0.3333, 0.1667, 0.3907], ["Ga", 0.5, 0.5, 0.3907], ["Ga", 0.6667, 0.8333, 0.3907], ["Ga", 0.5, 0.0, 0.3907], ["Ga", 0.6667, 0.3333, 0.3907], ["Ga", 0.8333, 0.6667, 0.3907], ["Ga", 0.8333, 0.1667, 0.3907], ["N", 0.1667, 0.6667, 0.3765], ["N", 0.3333, 1.0, 0.3765], ["N", 0.1667, 0.1667, 0.3765], ["N", 0.3333, 0.5, 0.3765], ["N", 0.5, 0.8333, 0.3765], ["N", 0.5, 0.3333, 0.3765], ["N", 0.6667, 0.6667, 0.3765], ["N", 0.8333, 1.0, 0.3765], ["N", 0.6667, 0.1667, 0.3765], ["N", 0.8333, 0.5, 0.3765], ["N", 0.0, 0.8333, 0.3765], ["N", 1.0, 0.3333, 0.3765], ["H", 0.3333, 1.0, 0.354], ["H", 0.1667, 0.1667, 0.354], ["H", 0.3333, 0.5, 0.354], ["H", 0.5, 0.8333, 0.354], ["H", 0.6667, 0.6667, 0.354], ["H", 0.6667, 0.1667, 0.354], ["H", 0.8333, 0.5, 0.354], ["H", 0.0, 0.8333, 0.354], ["H", 1.0, 0.3333, 0.354], ["Ga", 0.0055, 0.5047, 0.9995], ["Ga", 0.1762, 0.8377, 0.0004], ["Ga", 0.9999, 0.9981, 0.0069], ["Ga", 0.1691, 0.3342, 0.0076], ["Ga", 0.339, 0.6741, 0.9994], ["Ga", 0.337, 0.1643, 0.9986], ["Ga", 0.4996, 0.496, 0.9975], ["Ga", 0.6662, 0.8285, 0.9996], ["Ga", 0.5139, 0.0031, 0.9999], ["Ga", 0.6661, 0.3322, 0.9998], ["Ga", 0.8333, 0.6649, 0.998], ["Ga", 0.8369, 0.1692, 0.9994], ["N", 0.1701, 0.6682, 0.0147], ["N", 0.3432, 0.0024, 0.0141], ["N", 0.1679, 0.1657, 0.0149], ["N", 0.3363, 0.5022, 0.0136], ["N", 0.5058, 0.8338, 0.0153], ["N", 0.4999, 0.3331, 0.0142], ["N", 0.6669, 0.662, 0.0136], ["N", 0.8341, 0.0005, 0.0143], ["N", 0.6743, 0.171, 0.015], ["N", 0.8361, 0.5009, 0.0136], ["N", 0.003, 0.8326, 0.0138], ["N", 0.0029, 0.336, 0.0145], ["Ga", 0.1672, 0.6666, 0.0572], ["Ga", 0.3355, 0.0005, 0.0569], ["Ga", 0.1685, 0.1664, 0.0589], ["Ga", 0.3367, 0.5032, 0.0575], ["Ga", 0.5007, 0.8339, 0.0574], ["Ga", 0.5006, 0.3339, 0.0568], ["Ga", 0.6667, 0.6656, 0.0565], ["Ga", 0.8311, 0.9999, 0.0578], ["Ga", 0.6668, 0.1673, 0.0573], ["Ga", 0.8331, 0.4999, 0.0566], ["Ga", 0.9999, 0.8305, 0.0577], ["Ga", 0.9982, 0.3339, 0.058], ["N", 0.0, 0.5, 0.0716], ["N", 0.1667, 0.8333, 0.0716], ["N", 0.0, 0.0, 0.0716], ["N", 0.1667, 0.3333, 0.0716], ["N", 0.3333, 0.6667, 0.0716], ["N", 0.3333, 0.1667, 0.0716], ["N", 0.5, 0.5, 0.0716], ["N", 0.6667, 0.8333, 0.0716], ["N", 0.5, 0.0, 0.0716], ["N", 0.6667, 0.3333, 0.0716], ["N", 0.8333, 0.6667, 0.0716], ["N", 0.8333, 0.1667, 0.0716], ["Ga", 0.0, 0.5, 0.1148], ["Ga", 0.1667, 0.8333, 0.1148], ["Ga", 0.0, 0.0, 0.1148], ["Ga", 0.1667, 0.3333, 0.1148], ["Ga", 0.3333, 0.6667, 0.1148], ["Ga", 0.3333, 0.1667, 0.1148], ["Ga", 0.5, 0.5, 0.1148], ["Ga", 0.6667, 0.8333, 0.1148], ["Ga", 0.5, 0.0, 0.1148], ["Ga", 0.6667, 0.3333, 0.1148], ["Ga", 0.8333, 0.6667, 0.1148], ["Ga", 0.8333, 0.1667, 0.1148], ["N", 0.1667, 0.6667, 0.129], ["N", 0.3333, 1.0, 0.129], ["N", 0.1667, 0.1667, 0.129], ["N", 0.3333, 0.5, 0.129], ["N", 0.5, 0.8333, 0.129], ["N", 0.5, 0.3333, 0.129], ["N", 0.6667, 0.6667, 0.129], ["N", 0.8333, 1.0, 0.129], ["N", 0.6667, 0.1667, 0.129], ["N", 0.8333, 0.5, 0.129], ["N", 0.0, 0.8333, 0.129], ["N", 1.0, 0.3333, 0.129], ["Ga", 0.1667, 0.6667, 0.1723], ["Ga", 0.3333, 1.0, 0.1723], ["Ga", 0.1667, 0.1667, 0.1723], ["Ga", 0.3333, 0.5, 0.1723], ["Ga", 0.5, 0.8333, 0.1723], ["Ga", 0.5, 0.3333, 0.1723], ["Ga", 0.6667, 0.6667, 0.1723], ["Ga", 0.8333, 1.0, 0.1723], ["Ga", 0.6667, 0.1667, 0.1723], ["Ga", 0.8333, 0.5, 0.1723], ["Ga", 0.0, 0.8333, 0.1723], ["Ga", 1.0, 0.3333, 0.1723], ["N", 0.0, 0.5, 0.1864], ["N", 0.1667, 0.8333, 0.1864], ["N", 0.0, 0.0, 0.1864], ["N", 0.1667, 0.3333, 0.1864], ["N", 0.3333, 0.6667, 0.1864], ["N", 0.3333, 0.1667, 0.1864], ["N", 0.5, 0.5, 0.1864], ["N", 0.6667, 0.8333, 0.1864], ["N", 0.5, 0.0, 0.1864], ["N", 0.6667, 0.3333, 0.1864], ["N", 0.8333, 0.6667, 0.1864], ["N", 0.8333, 0.1667, 0.1864], ["Ga", 0.0, 0.5, 0.2297], ["Ga", 0.1667, 0.8333, 0.2297], ["Ga", 0.0, 0.0, 0.2297], ["Ga", 0.1667, 0.3333, 0.2297], ["Ga", 0.3333, 0.6667, 0.2297], ["Ga", 0.3333, 0.1667, 0.2297], ["Ga", 0.5, 0.5, 0.2297], ["Ga", 0.6667, 0.8333, 0.2297], ["Ga", 0.5, 0.0, 0.2297], ["Ga", 0.6667, 0.3333, 0.2297], ["Ga", 0.8333, 0.6667, 0.2297], ["Ga", 0.8333, 0.1667, 0.2297], ["N", 0.1667, 0.6667, 0.2439], ["N", 0.3333, 1.0, 0.2439], ["N", 0.1667, 0.1667, 0.2439], ["N", 0.3333, 0.5, 0.2439], ["N", 0.5, 0.8333, 0.2439], ["N", 0.5, 0.3333, 0.2439], ["N", 0.6667, 0.6667, 0.2439], ["N", 0.8333, 1.0, 0.2439], ["N", 0.6667, 0.1667, 0.2439], ["N", 0.8333, 0.5, 0.2439], ["N", 0.0, 0.8333, 0.2439], ["N", 1.0, 0.3333, 0.2439], ["H", 0.3333, 1.0, 0.2664], ["H", 0.1667, 0.1667, 0.2664], ["H", 0.3333, 0.5, 0.2664], ["H", 0.5, 0.8333, 0.2664], ["H", 0.6667, 0.6667, 0.2664], ["H", 0.6667, 0.1667, 0.2664], ["H", 0.8333, 0.5, 0.2664], ["H", 0.0, 0.8333, 0.2664], ["H", 1.0, 0.3333, 0.2664], ["O", 0.8433, 0.6707, 0.9574], ["Tm", 0.6463, 0.2002, 0.6899], ["O", 0.1015, 0.8595, 0.8955], ["O", 0.6116, 0.9674, 0.8429], ["O", 0.4729, 0.1024, 0.72], ["O", 0.5302, 0.6627, 0.7068], ["O", 0.0063, 0.5029, 0.9588], ["Tm", 0.7669, 0.0052, 0.8131], ["Tm", 0.1119, 0.1751, 0.8146], ["O", 0.9876, 0.4979, 0.6609], ["Tm", 0.3685, 0.4362, 0.8662], ["Tm", 0.3309, 0.5121, 0.6869], ["Tm", 0.6249, 0.7581, 0.7486], ["O", 0.3156, 0.1631, 0.96], ["O", 0.7959, 0.8524, 0.8356], ["O", 0.0572, 0.8856, 0.7875], ["O", 0.8553, 0.5248, 0.7955], ["O", 0.7436, 0.3009, 0.8462], ["O", 0.6165, 0.3815, 0.7195], ["O", 0.8164, 0.6633, 0.6617], ["O", 0.9091, 0.6849, 0.8532], ["Tm", 0.158, 0.6486, 0.7447], ["O", 0.9418, 0.2028, 0.8339], ["Tm", 0.4095, 0.2318, 0.744], ["O", 0.4874, 0.4879, 0.957], ["O", 0.0764, 0.5058, 0.8415], ["O", 0.6676, 0.8488, 0.6589], ["Tm", 0.9388, 0.8784, 0.8712], ["Tm", 0.4985, 0.8325, 0.6843], ["O", 0.1217, 0.0338, 0.8456], ["Tm", 0.989, 0.343, 0.6893], ["O", 0.7465, 0.2409, 0.7799], ["Y", 0.6234, 0.5149, 0.6849], ["O", 0.8571, 0.182, 0.9594], ["O", 0.2557, 0.7888, 0.8376], ["O", 0.997, 0.169, 0.7161], ["O", 0.3534, 0.694, 0.96], ["Tm", 0.5923, 0.7937, 0.8685], ["Tm", 0.924, 0.3824, 0.8085], ["Tm", 0.2609, 0.94, 0.8086], ["Tm", 0.7464, 0.4795, 0.8674], ["O", 0.3214, 0.1442, 0.6613], ["O", 0.4934, 0.0072, 0.6621], ["O", 0.1031, 0.4815, 0.7788], ["O", 0.1913, 0.0363, 0.7183], ["O", 0.66, 0.4786, 0.908], ["O", 0.5571, 0.0005, 0.9609], ["Y", 0.2159, 0.3859, 0.7546], ["Tm", 0.5749, 0.2529, 0.8113], ["O", 0.274, 0.3797, 0.8213], ["O", 0.4516, 0.0988, 0.9072], ["Tm", 0.8276, 0.3389, 0.936], ["O", 0.6558, 0.3199, 0.9596], ["O", 0.3364, 0.6702, 0.6593], ["O", 0.8233, 0.3001, 0.7209], ["Tm", 0.2903, 0.5576, 0.9237], ["Y", 0.3769, 0.8957, 0.9327], ["Tm", 0.5044, 0.5161, 0.8023], ["Tm", 0.2838, 0.0723, 0.8785], ["O", 0.151, 0.8209, 0.6604], ["O", 0.002, 0.0151, 0.6613], ["O", 0.4234, 0.087, 0.7802], ["O", 0.6923, 0.8266, 0.9603], ["Tm", 0.2761, 0.6268, 0.8123], ["O", 0.4748, 0.6093, 0.8992], ["O", 0.3264, 0.8126, 0.717], ["Tm", 0.0364, 0.0027, 0.7512], ["O", 0.3462, 0.2709, 0.893], ["O", 0.4557, 0.4686, 0.6571], ["O", 0.567, 0.4334, 0.8399], ["O", 0.8206, 0.1682, 0.6641], ["O", 0.6588, 0.3545, 0.6604], ["Tm", 0.719, 0.9942, 0.9326], ["O", 0.1649, 0.4903, 0.7176], ["O", 0.8322, 0.8845, 0.7299], ["O", 0.6392, 0.9376, 0.7724], ["Tm", 0.1769, 0.1761, 0.686], ["O", 0.4234, 0.1001, 0.8426], ["Tm", 0.9761, 0.331, 0.8735], ["O", 0.9596, 0.6114, 0.7286], ["Tm", 0.7729, 0.4307, 0.7513], ["O", 0.5472, 0.9114, 0.9015], ["O", 0.3966, 0.5826, 0.771], ["O", 0.4544, 0.6385, 0.8368], ["Tm", 0.8106, 0.1265, 0.7473], ["O", 0.5501, 0.3729, 0.7775], ["Tm", 0.1048, 0.6796, 0.869], ["Tm", 0.8306, 0.9806, 0.6876], ["O", 0.9444, 0.1042, 0.7796], ["O", 0.6526, 0.9933, 0.7145], ["Tm", 0.5972, 0.099, 0.8737], ["O", 0.7702, 0.8445, 0.9005], ["O", 0.9299, 0.4917, 0.8967], ["O", 0.1858, 0.8396, 0.9605], ["O", 0.3246, 0.3462, 0.7168], ["Tm", 0.3057, 0.9752, 0.6886], ["Tm", 0.8714, 0.7206, 0.8063], ["Tm", 0.4754, 0.2968, 0.9317], ["O", 0.1762, 0.3997, 0.8907], ["Tm", 0.983, 0.6609, 0.6823], ["O", 0.6938, 0.6774, 0.7819], ["Tm", 0.4645, 0.9539, 0.7527], ["Tm", 0.6599, 0.6523, 0.9314], ["O", 0.7919, 0.1864, 0.901], ["Y", 0.0251, 0.6894, 0.9339], ["O", 0.2238, 0.6952, 0.9081], ["O", 0.29, 0.792, 0.7792], ["O", 0.2183, 0.1967, 0.7713], ["O", 0.1546, 0.3382, 0.6618]]}, "definitions": "The barrier for holes is the channel's valence edge less the insulator's, and that for electrons is the insulator's conduction edge less the channel's. By our own rule, the glass's valence edge passes over one filled level for every 20 anions, which in oxides usually puts it 0.2 to 0.7 eV under the highest, and with nitrogen can put it further. Its conduction edge passes over up to as many empty levels that are spread over fewer than ten atoms.", "run_times": ["r²SCAN and HSE06 on the channel's crystal in our DFT code (4 atoms): 11 s on 16 vCPUs (Intel Xeon).", "melt, quench and vibrations of the glass with PET-MAD, 6 runs (100 atoms): 1,523 to 2,449 s each on 4 vCPUs (AMD EPYC).", "r²SCAN relaxation of the glass in our DFT code, 6 runs (100 atoms): 182 to 982 s each on 16 vCPUs (AMD EPYC, Intel Xeon).", "levels of the glass in our DFT code, once with HSE06 and twice with dielectric-dependent PBE0, 6 runs (100 atoms): 306 to 554 s each on 16 vCPUs (AMD EPYC, Intel Xeon).", "melt and quench of the insulator on the channel with PET-MAD, 10 runs (277 atoms): 786 to 2,407 s each on 16 vCPUs (AMD EPYC, Intel Xeon).", "r²SCAN relaxation of the stack in our DFT code, 10 runs (367 atoms): 420 to 1,184 s each on 16 vCPUs (AMD EPYC, Intel Xeon)."]}